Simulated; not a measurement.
{"formula": "WO2F2", "space_group": "Pmc2_1", "property": "Pockels effect", "method": {"name": "r²SCAN perturbation theory for χ⁽²⁾, the Raman tensors and the Born charges, and r²SCAN+rVV10 finite displacements for the vibrations at Γ, in a clamped cell at 0 K and at low optical frequency", "program": "The DFT code, with our own scripts for combining those by Veithen, Gonze and Ghosez's formula", "known_error": "In our tests on ten bulk crystals with gaps over 1.5 eV in r²SCAN, a main entry was typically 16% from the measured one and 0.6 to 1.3 times it, but three or four times off against films of AlN and GaN, and other entries were rougher."}, "notes": ["r is in Voigt's notation, with x, y and z along a, b and c. Symmetry gives the entries that aren't listed, and all change sign in the inverted crystal.", "Each largest value is over all polarisations of the light and directions of the field. The field's sense, which isn't given, is the one that makes r positive, and its parts' signs follow that.", "A field E changes the refractive index n by −n³rE/2.", "The values leave out spin–orbit coupling.", "The remaining notes are on the crystal's structure and ground state.", "The gap in r²SCAN+rVV10 is typically 20 to 30% too narrow, by our tests."], "values": {"largest_r_pm_per_V": 24.9, "largest_n3r_pm_per_V": 132, "largest_n3r_over_the_permittivity_along_the_field_pm_per_V": 18.3, "of_the_largest_r": {"light_polarised": "along c", "field": "along c", "electrons_part_pm_per_V": 5.38, "ions_part_pm_per_V": 19.5, "clamped_permittivity_along_the_field": 7.94, "vibrations_that_give_most": [{"frequency_cm-1": 745, "part_pm_per_V": 5.62, "kinetic_energy": "94% on O"}, {"frequency_cm-1": 280, "part_pm_per_V": 5.52, "kinetic_energy": "84% on O and 10% on W"}, {"frequency_cm-1": 831, "part_pm_per_V": 2.79, "kinetic_energy": "94% on O"}]}, "of_the_largest_n3r_over_the_permittivity": {"light_polarised": "along c", "field": "at θ = 50° from z and φ = 0° from x", "refractive_index": 1.744, "r_pm_per_V": 16.0, "electrons_part_pm_per_V": 3.46, "ions_part_pm_per_V": 12.6, "clamped_permittivity_along_the_field": 4.65, "vibrations_that_give_most": [{"frequency_cm-1": 745, "part_pm_per_V": 3.61, "kinetic_energy": "94% on O"}, {"frequency_cm-1": 280, "part_pm_per_V": 3.55, "kinetic_energy": "84% on O and 10% on W"}]}, "r_pm_per_V": {"r33": 24.9, "r13": 2.47, "r23": 0.82, "r42": 0.73, "r51": 0.51}, "electrons_parts_pm_per_V": {"r33": 5.38, "r13": 0.51, "r23": -0.09, "r42": -0.09, "r51": 0.32}, "ions_parts_pm_per_V": {"r33": 19.5, "r13": 1.96, "r23": 0.91, "r42": 0.81, "r51": 0.19}, "refractive_indices_for_light_polarised": {"along a": 1.383, "along b": 1.719, "along c": 1.744}}, "structure": {"cell": {"a": 6.459, "b": 3.878, "c": 7.67}, "sites": [["W", "2a", 0, 0.0539, 0], ["O", "2a", 0, 0.0052, 0.2284], ["O", "2a", 0, 0.496, 0.481], ["F", "4c", 0.2798, 0.0186, 0.4654]], "relaxed_in": "r²SCAN+rVV10", "starting_structure": "a calculated one from the Materials Project"}, "ground_state": {"method": "r²SCAN+rVV10", "program": "dft", "energy_above_hull_meV_per_atom": 60, "magnetic_order": "none"}, "notes_on_the_results": {"notes": ["The electrons' response keeps r²SCAN's own gap, which is about 2.9 eV on its k-mesh, though a mesh can miss the band edges. The cell is clamped, as above its acoustic resonances, so the part that a piezoelectric strain adds is left out.", "The product n³r is largest for about the same light and field as r.", "The remaining notes are on the crystal's structure and ground state.", "The crystal lies 60 meV per atom above another structure of this formula, one from the Materials Project in space group Cmcm."]}, "run_times": {"this_property": ["r²SCAN DFPT Raman tensors and χ⁽²⁾ with their ground state (10 atoms, 24 k-points, 160-point k-mesh for the density and further k-points of its own for the field's response): 76 s on 16 vCPUs (AMD EPYC).", "r²SCAN+rVV10 finite-difference Γ-point phonons with their ground state (10 atoms, 54 k-points): 24 s on 16 vCPUs (AMD EPYC).", "r²SCAN DFPT permittivity and Born charges with their ground state (10 atoms, 54 k-points, further k-points of its own for the field's response): 4 s on one H100 GPU.", "Together these used 27 vCPU-minutes and 4 s of an H100."]}}